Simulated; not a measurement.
{"formula": "Tl3AsS3", "space_group": "R3m", "property": "orbital make-up of the electronic states", "method": {"name": "r²SCAN+rVV10, with Löwdin's projections of the states", "program": "our DFT code", "known_error": "In our tests on 61 crystals, our DFT code and VASP agreed within 0.05 eV on a centre and 1 point on a share nine times in ten, but another choice of orbitals often changes a share by 10 to 60% of itself, and typically moves a centre by 0.1 eV, or by 0.3 for an early metal's d and 0.7 for a metal's p."}, "notes": ["Our DFT code projects the states on free atoms' orbitals, made orthogonal by Löwdin's method, and our own script averages over energy, so counts and shares are approximate.", "A shell's centre is the mean energy of the middle 80% of its filled states, over all its element's atoms, and its marks are the means around their 10% and 90% points. Its count includes its share of the bonds, so a formally empty shell has one too.", "Energies are from the valence-band top, and states are counted down to −17 eV. A shell may have gaps between its marks, so its centre is a mean and needn't be a level. Weight in a distant band can pull a mark far out, and the centre too.", "The shares of the highest filled and the lowest empty state are means over any states that are degenerate with them. Those within 0.3 eV can differ, since a flatter band nearby can outweigh that state.", "The rest of the states lies in shells that aren't named, such as most elements' outer s, or in no orbital, as between the atoms.", "These states are calculated without spin–orbit coupling, which would split Tl 6p.", "The remaining notes are on the crystal's structure and ground state.", "Without spin–orbit coupling, a narrow gap in r²SCAN+rVV10 of a compound of Sb, Te, Hg or Tl can be too wide as well as too narrow."], "structure": {"cell": {"a": 9.561, "c": 7.005}, "sites": [["Tl", "9b", 0.1289, 0.8711, 0], ["As", "3a", 0, 0, 0.575], ["S", "9b", 0.1227, 0.8773, 0.4344]], "relaxed_in": "r²SCAN+rVV10", "starting_structure": "a measured one from the Crystallography Open Database"}, "values": {"filled_shells": {"Tl 6s": {"electrons_per_atom": 1.8, "centre_eV": -4.33, "lower_mark_eV": -6.2, "upper_mark_eV": -0.8}, "Tl 6p": {"electrons_per_atom": 1.0, "centre_eV": null, "lower_mark_eV": null, "upper_mark_eV": -0.9}, "As 4s": {"electrons_per_atom": 1.7, "centre_eV": -10.5, "lower_mark_eV": -14.5, "upper_mark_eV": -2.8}, "As 4p": {"electrons_per_atom": 2.8, "centre_eV": null, "lower_mark_eV": null, "upper_mark_eV": -1.2}, "S 3p": {"electrons_per_atom": 4.5, "centre_eV": -2.2, "lower_mark_eV": -5.8, "upper_mark_eV": -0.4}}, "shares_within_0.3_eV_of_the_valence_band_top_percent": {"S 3p": 68, "Tl 6s": 14, "As 4p": 6, "Tl 6p": 5, "As 4s": 4, "the rest": 2}, "shares_within_0.3_eV_of_the_conduction_band_bottom_percent": {"Tl 6p": 56, "S 3p": 21, "As 4p": 7, "As 4s": 5, "Tl 6s": 3, "the rest": 8}, "shares_of_the_highest_filled_state_percent": {"S 3p": 65, "Tl 6s": 31, "Tl 6p": 3, "the rest": 1}, "shares_of_the_lowest_empty_state_percent": {"Tl 6p": 52, "S 3p": 24, "As 4p": 9, "As 4s": 8, "Tl 6s": 2, "the rest": 5}}, "ground_state": {"method": "r²SCAN+rVV10", "program": "our DFT code", "energy_above_hull_meV_per_atom": 0, "magnetic_order": "none"}, "notes_on_the_results": {"notes": ["Part of Tl 6p lies far down, among the s bands, which pull its lower mark down to −12.7 eV, and can pull its centre too, which comes out at −4.17 eV, so neither is given as a value.", "Part of As 4p lies far down, among the s bands, which pull its lower mark down to −12.2 eV, and can pull its centre too, which comes out at −4.48 eV, so neither is given as a value."]}, "run_times": {"this_property": ["Our DFT code, r²SCAN+rVV10 single point with density of states (7 atoms, 5×5×5 k-mesh, 11×11×11 k-mesh for the density of states): 16 s on 16 vCPUs (AMD EPYC)."]}}